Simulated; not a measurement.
{"formula": "BaLa2O4", "space_group": "Fd-3m", "property": "electronic permittivity and Born charges", "method": {"name": "HSE06 perturbation theory, with the ions held, on the structure from r²SCAN", "program": "dft", "known_error": "In our tests of HSE06 on 19 crystals without moments, the electronic permittivity was typically 2% from the measured one, and at worst 35% too low."}, "notes": ["The indices and the reflectance, at normal incidence, hold well below the gap and above the vibrations, and the polarisability is by Clausius and Mossotti's relation.", "Tensors have x along a and y in the plane of a and b, and a Born tensor is that of the atom at its site's listed position, with a row for each direction of the field.", "The structure's stability wasn't tested in HSE06.", "The remaining notes are on the crystal's structure and ground state.", "The gap in r²SCAN is typically 20 to 30% too narrow, by our tests."], "caution": "The crystal's structure or ground state is in some doubt; see the notes after the results.", "structure": {"origin_choice": 2, "cell": {"a": 10.492}, "sites": [["Ba", "8a", 0.125, 0.125, 0.125], ["La", "16d", 0.5, 0.5, 0.5], ["O", "32e", 0.2679, 0.2679, 0.2679]], "relaxed_in": "r²SCAN", "starting_structure": "a calculated one from the Materials Project"}, "values": {"electronic_permittivity": 3.45, "refractive_index": 1.86, "principal_refractive_indices": [1.857, 1.857, 1.857], "birefringence": 0.0, "reflectance_below_the_gap": 0.09, "electronic_polarisability_Å3_per_formula_unit": 15.5, "electronic_permittivity_tensor": [[3.45, 0, 0], [0, 3.45, 0], [0, 0, 3.45]], "born_charges_e": [{"site": "Ba", "mean": 2.67}, {"site": "La", "mean": 3.82, "tensor": [[3.82, 0.65, 0.65], [0.65, 3.82, 0.65], [0.65, 0.65, 3.82]]}, {"site": "O", "mean": -2.58, "tensor": [[-2.58, -0.02, -0.02], [-0.02, -2.58, -0.02], [-0.02, -0.02, -2.58]]}]}, "ground_state": {"method": "r²SCAN", "program": "dft", "energy_above_hull_meV_per_atom": 22, "magnetic_order": "none"}, "notes_on_the_results": {"notes": ["The remaining notes are on the crystal's structure and ground state.", "The crystal lies 22 meV per atom above another structure of this formula, one from the Materials Project in space group Pnma."]}, "run_times": {"this_property": ["HSE06 single point (14 atoms, 2×2×2 k-mesh): 9 s on 16 vCPUs (AMD EPYC).", "HSE06 DFPT permittivity and Born charges with their ground state (14 atoms, 2×2×2 k-mesh): 53 s on 16 vCPUs (AMD EPYC).", "Together these used 17 vCPU-minutes."]}}